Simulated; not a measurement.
{"formula": "EuVO4", "space_group": "I4_1/amd", "property": "lattice thermal conductivity", "of": {"temperature_K": 300}, "method": {"name": "the phonons' Boltzmann equation by relaxation times, with three-phonon and isotope scattering but none by spins, and wave-like tunnelling between branches, on forces from r²SCAN", "program": "The DFT code and phono3py 4.13, with our own scripts for the force constants", "known_error": "In our tests near 300 K, some in PBEsol, crystals that were too anharmonic for this method or had imaginary modes came out at 0.3 to 4 times the measured value."}, "notes": ["The crystal is taken as perfectly ordered, and any mixing of its elements on one kind of site, as in a solid solution, would usually lower the conductivity, and greatly if their masses differ widely.", "The forces are those of the ferromagnetic state that was calculated, at 0 K. Heat that the spins carry is left out, and so is their scattering of phonons. That scattering would lower the lattice's part, above all where the spins are disordered. In our test at 300 K, MnF₂, MnO and MnTe, and NiO and Fe₂O₃ with a U, came out at 0.7 to 1.4 times their measured conductivities, but Cr₂O₃ at 3.4 times.", "Wavevectors q are in the reciprocal axes of the conventional cell.", "The remaining notes are on the crystal's structure and ground state.", "r²SCAN puts Eu's filled 4f levels too high, which narrows the gap of a compound of divalent Eu or closes it, and its volume can be 5% too small. It also binds trivalent Eu too weakly, by about 0.6 eV for each Eu atom beyond its usual error, in our test against measurement.", "Beside the open 4f shell of trivalent Ce, Eu or Yb, the gap in r²SCAN usually opens at the 4f levels, and was 4 to 8 times too narrow in our tests on five oxides.", "r²SCAN can choose the wrong magnetic order, or give one to a crystal that really has none."], "caution": "Some of these results are doubtful; see the notes after them.", "values": {"conductivity_W_per_m_K": null}, "structure": {"origin_choice": 2, "cell": {"a": 7.247, "c": 6.36}, "sites": [["Eu", "4a", 0, 0.75, 0.125], ["V", "4b", 0, 0.25, 0.375], ["O", "16h", 0, 0.0685, 0.2036]], "relaxed_in": "r²SCAN", "starting_structure": "a calculated one from the Materials Project"}, "ground_state": {"method": "r²SCAN", "program": "dft", "energy_above_hull_meV_per_atom": 0, "magnetic_order": "ferromagnetic", "kind_of_order_is_decided_in_this_method": false}, "notes_on_the_results": {"notes": ["Those differ slightly, which adds to the error of any difference between the runs, and can by itself fail a check.", "The conductivity isn't settled, since the fitted force constants give imaginary phonons, among them one of 22i cm⁻¹ at q = (1/12, 0, 5/12) (in the Brillouin zone of I4_1/amd), moving the atoms mostly perpendicular to c, with 100% of its kinetic energy on O, so the crystal may be unstable at 0 K in this method, though the error from the fit or the k-points can be as large in a soft mode.", "With the imaginary modes simply left out, phono3py gives 2.4 W/(m K) at 300 K, as a mean over directions, with principal values from 2.3 to 2.7. That is by relaxation times and tunnelling, and without four-phonon scattering. It may be far off, and counts as no value. In our test in DFT, five real crystals with modes of up to 110i cm⁻¹ came out at 0.3 to 1.9 times their measured conductivities.", "A separate calculation of its harmonic spectrum, by frozen waves, found no imaginary mode at its own wavevectors.", "The remaining notes are on the crystal's structure and ground state.", "Its Eu has a moment of about 6 μB, which marks it as trivalent, or nearly so. The real trivalent ion has no moment in its ground state, since its orbital moment, which is left out here, cancels its spin. r²SCAN also puts its one empty majority-spin 4f level at or just above the Fermi level, which closes any real gap or makes it far too narrow.", "The magnetic order is undecided, since the lowest states are too close to rank with confidence.", "The gap depends on the order: in r²SCAN and on the same k-points, another state, with opposed spins and no net moment, has a gap that is 0.17 eV wider.", "A distortion to a lower symmetry strains the crystal by up to 0.5% and shifts atoms by up to 0.02 Å, which is averaged out in the structure that is given."]}, "run_times": {"this_property": ["Drawing of randomly displaced supercells: 1 s on 4 vCPUs (Intel Xeon).", "r²SCAN single point, 80 runs (spin-polarised): from 19 s (36 atoms, 18 k-points) to 73 s (60 atoms, 16 k-points) on 16 vCPUs (AMD EPYC), summing to 50 min.", "PBEsol+U single point (12 atoms, 4×4×4 k-mesh, spin-polarised): 27 s on 4 vCPUs (AMD EPYC).", "PBEsol+U search for the lowest filling of the orbitals, 2 runs (12 atoms, 3×3×3 k-mesh, spin-polarised, light settings): 6 s to 1.8 min each on 4 vCPUs (AMD EPYC).", "PBEsol+U single point, 3 runs (12 atoms, spin-polarised): from 8 s (32 k-points, light settings) to 11 s (4×4×4 k-mesh) on 4 vCPUs (AMD EPYC), summing to 27 s.", "PBEsol+U relaxation (12 atoms, 4×4×4 k-mesh, spin-polarised, 7 steps): 21 s on 4 vCPUs (AMD EPYC).", "PBEsol+U relaxation (12 atoms, 240 k-points, spin-polarised, 2 steps): 12 s on 16 vCPUs (AMD EPYC).", "PBEsol+U single point with band energies (12 atoms, 240 k-points, bands at 89 k-points, spin-polarised): 14 s on 16 vCPUs (AMD EPYC).", "PBEsol+U single point with band energies, 2 runs (12 atoms, 240 k-points, spin-polarised): 20 s (bands at 11 k-points) and 21 s (bands at 10 k-points) on 4 vCPUs (AMD EPYC).", "PBEsol+U DFPT permittivity and Born charges with their ground state (12 atoms, 105 k-points, 288-point k-mesh for the field's response in a reduced basis, 576-point k-mesh for the sum of the electric susceptibility, spin-polarised): 4.0 min on 16 vCPUs (AMD EPYC).", "phono3py, harmonic phonons, after a fit of force constants to given forces (12 atoms, 686 q-points): 22 s on 16 vCPUs (AMD EPYC).", "phono3py, phonon Boltzmann transport by relaxation times with three-phonon scattering, after a fit of force constants to given forces (12 atoms, 686 q-points): 97 s on 16 vCPUs (AMD EPYC).", "Together these used 15 vCPU-hours."]}}